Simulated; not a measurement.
{"formula": "Na2PbGeCl6", "space_group": "R3", "property": "effective masses", "method": {"name": "r²SCAN+rVV10 without spin–orbit coupling or phonons, as the bare bands' conductivity masses, averaged over each edge's carriers at 300 K", "program": "The DFT code and BoltzTraP2 26.3.1", "known_error": "Without spin–orbit coupling, masses in compounds of Tl, Pb, Bi, Po or At can be far off, and in our tests on two lead chalcogenides were about four times the measured ones or more."}, "notes": ["A carrier's mass is the harmonic mean over directions.", "The distance to the next band is the least at one k-point, among the states within 0.1 eV of the edge.", "Spin–orbit coupling on its heavy atoms can change the masses markedly.", "Coordinates of k are in the reciprocal axes of the conventional cell.", "The remaining notes are on the crystal's structure and ground state.", "Without spin–orbit coupling, the gap in r²SCAN+rVV10 of a halide of Tl or Pb is typically about 10% too narrow.", "With spin–orbit coupling a gap in r²SCAN+rVV10 is usually too narrow, so it needn't be nearer the real one than the gap without."], "structure": {"cell": {"a": 7.132, "c": 18.422}, "sites": [["Na", "3a", 0, 0, 0], ["Na", "3a", 0, 0, 0.4891], ["Pb", "3a", 0, 0, 0.1954], ["Ge", "3a", 0, 0, 0.683], ["Cl", "9b", 0.0067, 0.3009, 0.0989], ["Cl", "9b", 0.0278, 0.7366, 0.6016]], "relaxed_in": "r²SCAN+rVV10", "starting_structure": "a calculated one from the Alexandria database"}, "values": {"electron_mass_mₑ": 1.2, "electron_masses_by_direction_mₑ": {"in the ab plane": 1.3, "along c": 0.95}, "electron_density_of_states_mass_mₑ": 5.0, "effective_density_of_conduction_states_at_300_K_per_cm3": 2.8e+20, "conduction_bottom_at": "near k = (0.26, −0.23, 0.35)", "distance_to_the_next_conduction_band_eV": 0.0, "hole_mass_mₑ": 1.1, "hole_masses_by_direction_mₑ": {"in the ab plane": 1.1, "along c": 1.4}, "hole_density_of_states_mass_mₑ": 1.1, "effective_density_of_valence_states_at_300_K_per_cm3": 2.8e+19, "valence_top_at": "Γ", "distance_to_the_next_valence_band_eV": 0.85}, "ground_state": {"method": "r²SCAN+rVV10", "program": "dft", "energy_above_hull_meV_per_atom": 49, "magnetic_order": "none"}, "run_times": {"this_property": ["r²SCAN+rVV10 single point with band energies, 3 runs (10 atoms, 50 k-points): from 6 s (bands at 1 k-point) to 12 s (bands at 38 k-points) on 4 vCPUs (AMD EPYC), summing to 30 s.", "r²SCAN+rVV10 single point with band energies, 4 runs (10 atoms, 50 k-points): from 9 s to 22 s (both of those: bands at 320 k-points) on 16 vCPUs, summing to 61 s.", "BoltzTraP2, band interpolation and Boltzmann transport (10 atoms, 3 bands, 579 irreducible k-points): 29 s on 4 vCPUs (AMD EPYC).", "Together these used 20 vCPU-minutes."]}}